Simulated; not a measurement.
{"formula": "SrPdF5", "space_group": "C2/c", "property": "band gap and magnetic moments under pressure", "method": {"name": "r²SCAN, from cells of slightly less and more volume with the shape and atoms relaxed, at 0 K", "program": "dft", "known_error": "In our tests of r²SCAN on nine mostly stiff crystals without moments, the gap's dE/d ln V was on average 1.0 eV from the measured one and its dE/dP 7 meV per GPa, though a soft crystal's error per GPa can be many times that, and those tests say nothing of a magnet's slopes."}, "notes": ["The remaining notes are on the crystal's structure and ground state.", "r²SCAN can choose the wrong magnetic order, or give one to a crystal that really has none."], "caution": "Some of these results are doubtful; see the notes after them.", "structure": {"cell": {"a": 9.561, "b": 6.575, "c": 8.405, "beta": 116.18}, "sites": [["Sr", "4e", 0, 0.4534, 0.25], ["Pd", "4a", 0, 0, 0], ["F", "4e", 0, 0.0707, 0.25], ["F", "8f", 0.0079, 0.2987, 0.9771], ["F", "8f", 0.2248, 0.0136, 0.6141]], "relaxed_in": "r²SCAN", "starting_structure": "a calculated one from the Alexandria database"}, "values": {"gap_slope_with_pressure_meV_per_GPa": null, "gap_slope_with_log_volume_eV": null, "least_direct_gap_slope_with_log_volume_eV": null, "log_moment_slope_with_log_volume": null, "hydrostatic_bulk_modulus_GPa": null}, "ground_state": {"method": "r²SCAN", "program": "dft", "energy_above_hull_meV_per_atom": 27, "band_gap_eV": 1.16, "magnetic_order": "antiferromagnetic"}, "notes_on_the_results": {"notes": ["Under pressure the structure rearranges, with atoms moving by up to 0.15 Å, so the numbers that follow may be far off, and don't count as results. With 2% less and more volume (steps of 0.02 in ln V), and the shape and atoms relaxed, in the same magnetic order, the pressure changes by +1.00 and −1.27 GPa, which is a bulk modulus of 56.9 GPa. Each 1% of volume changes a by 0.22%, b by 0.49% and c by 0.24%, and the angles too. The r²SCAN gap changes by −23 meV when squeezed and by +23 meV when stretched, so dE/d ln V is 1.15 eV and dE/dP is −20.3 meV per GPa. The least direct gap changes by −29 meV when squeezed and by +20 meV when stretched. Those make no single slope. The squeezed side alone gives a dE/d ln V of 1.45 eV and the stretched side 1.00, and neither counts as a result. The integral of the spin density's size, which is 0.10 μB per atom, changes by −1.66% when squeezed and by +1.92% when stretched, so d ln m/d ln V is 0.90.", "Its elastic constants didn't settle whether the structure is mechanically stable, and these results are for it with its symmetry kept.", "The remaining notes are on the crystal's structure and ground state.", "Without a U, the gap in r²SCAN of a compound with moments on an open d shell can be several times too narrow."]}, "run_times": {"this_property": ["r²SCAN relaxation in a fixed cell, 9 runs (14 atoms, 189 k-points, spin-polarised): from 42 s (3 steps) to 70 s (5 steps) on 16 vCPUs (AMD EPYC), summing to 8.4 min.", "r²SCAN single point with band energies, 3 runs (14 atoms, 189 k-points, bands at 98 k-points, spin-polarised): 26 to 46 s each on 16 vCPUs (AMD EPYC), summing to 1.7 min.", "Together these used 2.7 vCPU-hours."]}}